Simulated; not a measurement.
{"series": "ZrF3*, on the clean faces of conductors", "what_changes": "the face", "about": "These values are gathered from the members' own records, and the series may have further members that aren't given here. A pair of members is compared in the methods that have both. The methods disagree on it if two put it in opposite orders, each by more than any stated margin, and it's otherwise too close to tell if one is within that margin. Signs are counted likewise. A percentage is null where the mean size is within the margin. Agreement between methods doesn't show that they're right.", "quantities": [{"quantity": "the energy of ZrF3(g) → ZrF3*, in eV", "methods_and_checks": ["Plane-wave PAW DFT. rev-vdW-DF2 made the structures and vibrations, from starts that learned potentials proposed, and r²SCAN+rVV10, optB88-vdW and RPBE are single points on those structures. optB88-vdW is close kin to rev-vdW-DF2, so their agreement shows little, and RPBE has no dispersion, so it binds large fragments too weakly. A star marks what is adsorbed. Each fragment is alone in its cell on a clean face, where a film that grows is crowded and rough. Energies are electronic, with no zero-point energy unless they say so. Against 9 binding energies of H, O and small molecules on Ru, Rh and Ir, derived from measurements, the mean absolute error was 0.33 eV (29% of the mean size) in rev-vdW-DF2, 0.49 (43%) in r²SCAN+rVV10, 0.33 (29%) in optB88-vdW and 0.29 (25%) in RPBE. In rev-vdW-DF2, all of them were too strong. RPBE's error is mostly that of NH₃ and two alkanes, which it binds too weakly or not at all. In rev-vdW-DF2, 7 differences between them of over 0.2 eV (0.61 on average) were 25% off, and 100% had the right sign. So rev-vdW-DF2 missed our pass mark (0.2 eV and 25%, with differences under 50% off and 85% right in sign). Trends between faces are barely tested. No measured case had a halogen, a precursor or a large ligand, or was on Mo or a compound. In all 26 whole reactions that were checked against tabulated enthalpies (of metal halides, carbonyls and RuO₄), all four methods put the way from the gaseous precursor to the film too far uphill, by a mean 1.6 to 1.9 eV a molecule (47% to 57% of the mean size). Their spread doesn't show this error, and how it's shared among the steps is unknown."], "members": [{"member": "D0₂₃-ZrAl₃(110)", "rev-vdW-DF2": -2.71, "r²SCAN+rVV10": -2.97, "optB88-vdW": -2.73, "RPBE": -1.93}, {"member": "ZrSi₂(021)", "rev-vdW-DF2": -3.04, "r²SCAN+rVV10": -3.27, "optB88-vdW": -3.03, "RPBE": -2.04}], "agreement": {"margin": 0.05, "all methods but RPBE": {"on_each_member's_sign": {"agree": 2, "disagree": 0}, "on_each_pair's_order": {"agree": 1, "disagree": 0}}, "all methods": {"on_each_member's_sign": {"agree": 2, "disagree": 0}, "on_each_pair's_order": {"agree": 1, "disagree": 0}}, "r²SCAN+rVV10 against rev-vdW-DF2": {"on_each_member's_sign": {"agree": 2, "disagree": 0}, "on_each_pair's_order": {"agree": 1, "disagree": 0}, "mean_difference": -0.245, "mean_absolute_difference_as_percent_of_the_mean_size": 8.5, "mean_absolute_difference_in_changes_between_members_as_percent_of_their_mean_size": 9.1}, "optB88-vdW against rev-vdW-DF2": {"on_each_member's_sign": {"agree": 2, "disagree": 0}, "on_each_pair's_order": {"agree": 1, "disagree": 0}, "mean_difference": -0.005, "mean_absolute_difference_as_percent_of_the_mean_size": 0.5, "mean_absolute_difference_in_changes_between_members_as_percent_of_their_mean_size": 9.1}, "RPBE against rev-vdW-DF2": {"on_each_member's_sign": {"agree": 2, "disagree": 0}, "on_each_pair's_order": {"agree": 1, "disagree": 0}, "mean_difference": 0.89, "mean_absolute_difference_as_percent_of_the_mean_size": 31.0, "mean_absolute_difference_in_changes_between_members_as_percent_of_their_mean_size": 66.7}}}]}